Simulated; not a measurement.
{"formula": "PbTiO3", "space_group": "C2/c", "property": "point defect", "of": {"defect": "F on O's site", "site": ["O", "8f", 0.1381, 0.2159, 0.8516]}, "method": {"name": "r²SCAN supercell at one k-point, searched from several starting structures in PBEsol, corrected for its size, and set against HSE06's band edges", "program": "VASP 6.6.1, with our DFT code for the band edges and the permittivity, and pydefect 0.10.1 for the correction"}, "notes": ["Charges from +1 to −1 were calculated, in a supercell of 60 atoms whose images lie 9.5 Å apart. There, at one mean-value k-point, away from Γ, VASP relaxed twelve defect structures with PBEsol, and then, with r²SCAN, the best at each charge that the defect held. A relaxation stops, often at its first step in the second functional, once it is predicted to gain under 4 meV more in the first or 8 meV in the second, and that gain is counted. One that runs out of steps may have up to 50 meV left. The size correction (after Kumagai and Oba) uses a static permittivity of 22 to 56 by axis. Of three sites it is on the one that is lowest at a charge of +1, by 0.08 and 0.09 eV in PBEsol. Its other charges were started only there, and on another site its levels may differ.", "The remaining notes are on the crystal's structure and ground state.", "In a wide-gap oxide of Ti, V, Nb, Ta, Mo or W, the gap in r²SCAN is typically 0 to 15% below the measured edge of absorption, by our tests."], "caution": "Some of these results are doubtful; see the notes after them.", "values": {"host_band_gap_eV": 3.85, "stable_charges": [1, 0], "further_charges_may_be_stable": true, "transition_levels": [{"charges": "+1/0", "above_valence_band_eV": 3.12, "below_conduction_band_eV": 0.74, "kind": "electron localised at the defect"}], "formation_energy_with_fermi_level_at_valence_band_top_eV": {"+1": -2.14, "0": 0.98, "-1": 5.0}, "formation_energy_with_fermi_level_in_mid_gap_eV": -0.21, "growth_for_these_energies": {"favours_the_defect": "most", "chemical_potentials_from_elements_at_0_K_eV": {"F": -3.87, "O": -2.5}, "in_equilibrium_with": ["the phases into which the crystal would decompose, in its place", "elemental Pb", "solid PbO from the Materials Project", "solid Pb₂OF₂ from the Materials Project"]}, "unpaired_electrons": {"+1": 0, "0": 1}, "capture_of_a_carrier": {"charge_before": 0, "captures": "hole", "zero_phonon_line_eV": 3.12, "relaxation_energy_eV": 0.86, "mean_phonon_energy_meV": 66, "huang_rhys_factor": 12.9, "classical_barrier_to_nonradiative_capture_eV": 1.48, "emission_peak_if_radiative_eV": 2.26, "emission_width_at_300_K_eV": 0.61}}, "structure": {"cell": {"a": 10.282, "b": 11.968, "c": 5.163, "beta": 88.39}, "sites": [["Pb", "8f", 0.1973, 0.1523, 0.2499], ["Ti", "4e", 0, 0.4304, 0.25], ["Ti", "4e", 0, 0.6977, 0.25], ["O", "8f", 0.0962, 0.4388, 0.9158], ["O", "8f", 0.102, 0.323, 0.4198], ["O", "8f", 0.1381, 0.2159, 0.8516]], "relaxed_in": "r²SCAN", "starting_structure": "a calculated one from the Alexandria database"}, "ground_state": {"method": "r²SCAN", "program": "our DFT code", "energy_above_hull_meV_per_atom": 44, "magnetic_order": "none"}, "notes_on_the_results": {"notes": ["Aligned by the mean electrostatic potential, HSE06's valence-band top lies 0.45 eV below r²SCAN's, and its conduction-band bottom 0.42 eV above r²SCAN's, whose gap is 2.99 eV with the supercell's settings. These values leave out spin–orbit coupling, which narrows the ground state's gap by 0.09 eV. Unless it is said below, a deep level stays put while those edges move, so its depth changes by that edge's shift.", "At the level (+1/0) the electron is localised on a pair of Ti that were 2.95 Å apart. Its energy is taken from the orbital that it fills, in the distorted cell with that orbital empty, since r²SCAN would spread it out, and moves with the conduction-band bottom from r²SCAN to HSE06. It isn't known whether the defect can turn negative, since no starting structure put a second electron into the first one's distortion.", "At a charge of +1, it has 1 Ti at 2.02 Å, where O had 1 Ti at 1.84 Å. At a charge of 0 the defect has the localised electron. It is shared by two Ti, which close from 2.95 to 2.80 Å and hold 55% and 28% of its orbital.", "These energies put the crystal 17 meV per atom above its competing phases of other formulas, which is within the functional's error, so it is taken as level with them, which narrows the chemical potentials' range or fixes them.", "At a charge of 0 the defect can capture a hole from the valence-band top, which frees 3.12 eV. The atoms then move, by 1.9 amu^½ Å in mass-weighted distance, and give 0.86 eV to phonons, so the emission peaks at 2.26 eV. Of that relaxation, 0.32 eV is the correction for the cell's size, mostly for the ions' polarisation beyond it. The motion and its forces are only those within the cell. By the forces that set off that motion, the phonons' mean energy is 66 meV, and so the Huang–Rhys factor is 13. That makes the band 0.56 eV wide at half its height in the cold, and 0.61 eV at 300 K. The two states' parabolas cross 1.5 eV up, which is the classical barrier to capture without light. Any error in HSE06's gap passes into these energies. Stiff modes rule the phonons' mean energy, so the Huang–Rhys factor is a lower bound. The hole is taken from its band's edge, though by this method it first traps itself in this crystal, by 0.37 eV, which would lower the zero-phonon line by as much. In our tests in GaN, this method's emission peaks were 0.15 to 0.9 eV too low.", "At a charge of −1 the extra electrons spread widely from each of the search's usual starting structures that settled in PBEsol, whose conduction band lies too low. So three distorted starting structures were relaxed again at a k-point where that band lies 0.08 eV higher. None gave a settled structure with those electrons localised in the gap. A DX centre isn't ruled out.", "By this method an electron also traps itself in the perfect crystal, by 0.45 eV, so no more than the rest of its depth binds it to the defect.", "F₂ and O₂ are taken as no richer than at 1000 K and 1 bar, and all else is at 0 K. With the Fermi level less than 2.14 eV above the valence-band top its energy is below zero, so it would form until it had pushed the Fermi level back.", "At a charge of −1, where it isn't stable, the last carriers may be the band's own, which only so small a cell holds near the defect. Only the nearest neighbours are listed, so longer bonds may be left out. In such a compound of Pb and Ti, HSE06's gap may be too wide as well as too narrow, and the levels' depths err with it. The edges' error also passes into the formation energies of charged states, and of those with a shallow or localised carrier.", "The remaining notes are on the crystal's structure and ground state.", "The crystal's relaxation moved far from the starting structure.", "The crystal lies 44 meV per atom above another structure of this formula, a measured one (COD 2107521) in space group P4mm."], "on_the_method": {"known_error": "Twenty donors' levels were 0.15 eV from measured ones on average, but the seven deeper than 0.1 eV were 0.4 off and the worst 1.4; formation energies were 0.5 eV off for Schottky and Frenkel pairs, nearly all in halides, and a like calculation of neutral oxygen vacancies was 0.8 eV off."}}, "run_times": {"this_property": ["Our DFT code, r²SCAN single point (20 atoms, 30 k-points): 6 s on 4 vCPUs (AMD EPYC).", "Our DFT code, HSE06 single point with band energies (20 atoms, 16 k-points, bands at 3 k-points): 80 s on 16 vCPUs (Intel Xeon).", "Our DFT code, r²SCAN single point with band energies (20 atoms, 54 k-points, bands at 4 k-points): 16 s on 4 vCPUs (Intel Xeon).", "Our DFT code, r²SCAN DFPT Γ-point phonons, permittivity and Born charges with their ground state (20 atoms, 30 k-points, further k-points of its own for the field's response): 29 s on 16 vCPUs (AMD EPYC).", "pydefect, finite-size charge corrections, 15 runs: 2 to 3 s each on 4 vCPUs, summing to 32 s.", "Its runs, timed or not, include those on the perfect crystal, and any on an element, but not those behind its hull of competing phases."]}}